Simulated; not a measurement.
{"formula": "CuSi", "space_group": "Immm", "property": "Bader charges", "method": {"name": "r²SCAN, with Bader's analysis of the density", "program": "our DFT code", "known_error": "In our tests on over 100 crystals, our DFT code's and VASP's mean charges of an element differed by 0.01 e in the median, and by about 0.3 e at most, in perchlorates, where our DFT code's match a calculation with all the electrons."}, "notes": ["A Bader charge is not an oxidation state: in a salt it's usually smaller, and in an alloy it also counts how the atoms share the space.", "Our own script averages the atoms' charges, and gives any maximum of the density on a bond between two like atoms of a non-metal or metalloid to those atoms.", "Electrons between the atoms, as in an electride, count as an atom's unless the density has a maximum there."], "values": {"mean_charges_e": {"Cu": -0.08, "Si": 0.08}, "mean_basin_volumes_Å3": {"Cu": 12.4, "Si": 15.2}}, "structure": {"cell": {"a": 2.512, "b": 3.641, "c": 12.084}, "sites": [["Cu", "4i", 0, 0, 0.1817], ["Si", "4i", 0, 0, 0.4007]], "relaxed_in": "r²SCAN", "starting_structure": "a calculated one from the Alexandria database"}, "ground_state": {"method": "r²SCAN", "program": "our DFT code", "energy_above_hull_meV_per_atom": 127, "magnetic_order": "none"}, "run_times": {"this_property": ["Our DFT code, r²SCAN single point with Bader charges (4 atoms, 3,840 k-points): 27 s on 4 vCPUs (AMD EPYC)."]}}